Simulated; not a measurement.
{"formula": "Mo3Rh2N", "space_group": "P4_132", "property": "plasma frequency and Fermi velocity", "method": {"name": "r²SCAN", "program": "The DFT code and BoltzTraP2 26.3.1", "known_error": "In our tests on 28 metals, its plasma frequencies missed the measured ones by 13% in the median and were mostly too high, most of all in the magnets Fe and FeSn, at 1.7 and 2.6 times the measured."}, "notes": ["BoltzTraP2 interpolated the bands from 440 irreducible k-points. The sums over the Fermi surface are at 300 K, without spin–orbit coupling. The plasma frequency is Drude's, unscreened. All electrons are taken to have one mean free path λ, which isn't calculated. Correlations that make electrons heavier are left out."], "structure": {"cell": {"a": 6.785}, "sites": [["Mo", "12d", 0.125, 0.202, 0.452], ["Rh", "8c", 0.0601, 0.0601, 0.0601], ["N", "4a", 0.375, 0.375, 0.375]], "relaxed_in": "r²SCAN", "starting_structure": "a calculated one from the Alexandria database"}, "values": {"plasma_frequency_eV": 2.1, "rms_fermi_velocity_1e5_m_per_s": 1.56, "resistivity_times_mean_free_path_1e-16_ohm_m2": 18.9}, "ground_state": {"method": "r²SCAN", "program": "dft", "energy_above_hull_meV_per_atom": 25, "magnetic_order": "none"}, "notes_on_the_results": {"notes": ["On their own k-mesh, these sums have 0.90 states per eV and atom at the Fermi level."]}, "run_times": {"this_property": ["r²SCAN single point with band energies, 9 runs (24 atoms, 128 k-points): from 17 s (bands at 19 k-points) to 3.6 min (bands at 440 k-points) on 16 vCPUs, summing to 15 min.", "BoltzTraP2, band interpolation and Boltzmann transport, 5 runs (24 atoms, 15 bands): from 3 s (19 irreducible k-points) to 8 s (440 irreducible k-points) on 4 vCPUs (Intel Xeon), summing to 21 s.", "Together these used 3.9 vCPU-hours."]}}